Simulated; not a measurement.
{"series": "On bare CoO(100), one Co atom takes 2 of an anionic ligand", "what_changes": "the ligand", "about": "These values are gathered from the members' own records, and the series may have further members that aren't given here. A pair of members is compared in the methods that have both. The methods disagree on it if two put it in opposite orders, each by more than any stated margin, and it's otherwise too close to tell if one is within that margin. Signs are counted likewise. A percentage is null where the mean size is within the margin. Agreement between methods doesn't show that they're right.", "quantities": [{"quantity": "the energy to take up the last ligand from its acid, in eV", "methods_and_checks": ["A model of a step in thermal atomic layer etching. Materials and reagents are varied systematically, so this pair needn't be a known or workable etch. Each value is the energy of its equation's right side less the left, so a large positive one is a very unfavourable step. What isn't in square brackets is a gas. Each gas is the one written molecule, though some would condense or form dimers, as those of Al and Ga do strongly. Plane-wave PAW DFT, with no zero-point terms. Learned potentials proposed the structures, r²SCAN+rVV10 converged them, and any other method is a single point on those. RPBE has no dispersion term, so can put a state that dispersion binds, as it does a large adsorbed molecule, far too high. This sort missed our check against whether acetylacetone etches oxide powders continuously, a little or not at all, which tests only an order. Over 9 cases, the energy of an atom's whole removal from one flat face in r²SCAN+rVV10 put 7 of 20 like pairs (35%) in the measured order, where the mark was 75% and chance gives 50%. So these energies alone don't tell which oxides an acid etches. No other acid was tested. Split afterwards, 4 of 6 pairs of one valence were right, but only 3 of the other 14. The likely reason is that these energies lack the entropy of the gas that is used up, and so favour a metal that takes more ligands. With two or more ligands on the atom, one search alone can miss a far lower form. "], "members": [{"member": "CF₃COO", "note": "[Co with 1 CF₃COO, 1 H] + CF₃COOH → [Co with 2 CF₃COO, 2 H]. With 2 CF₃COO, a form with a ligand on a neighbouring atom may lie lower. HSE06-D3(BJ), RPBE and rev-vdW-DF2 are less sure here. Its own record lists a doubt.", "r²SCAN+rVV10": -1.56, "HSE06-D3(BJ)": -1.09, "rev-vdW-DF2": -1.96, "RPBE": -0.97}, {"member": "CH₃COO", "note": "[Co with 1 CH₃COO, 1 H] + CH₃COOH → [Co with 2 CH₃COO, 2 H]. With 2 CH₃COO, a form with a ligand on a neighbouring atom may lie lower. HSE06-D3(BJ) and rev-vdW-DF2 are less sure here. Its own record lists a doubt.", "r²SCAN+rVV10": -1.49, "HSE06-D3(BJ)": -0.99, "rev-vdW-DF2": -1.76, "RPBE": -0.62}, {"member": "HCOO", "note": "[Co with 1 HCOO, 1 H] + HCOOH → [Co with 2 HCOO, 2 H]. With 2 HCOO, a form with a ligand on a neighbouring atom may lie lower. HSE06-D3(BJ) and rev-vdW-DF2 are less sure here. Its own record lists a doubt.", "r²SCAN+rVV10": -1.44, "HSE06-D3(BJ)": -0.95, "rev-vdW-DF2": -1.73, "RPBE": -0.75}, {"member": "Me₂amd", "note": "[Co with 1 Me₂amd, 1 H] + H(Me₂amd) → [Co with 2 Me₂amd, 2 H]. With 2 Me₂amd, a form with a ligand on a neighbouring atom may lie lower. Me₂amd is N,N'-dimethylacetamidinate. HSE06-D3(BJ) and rev-vdW-DF2 are less sure here. Its own record lists a doubt.", "r²SCAN+rVV10": -1.55, "HSE06-D3(BJ)": -1.1, "rev-vdW-DF2": -1.97, "RPBE": -0.32}, {"member": "acac", "note": "[Co with 1 acac, 1 H] + Hacac → [Co with 2 acac, 2 H]. With 2 acac, a form with a ligand on a neighbouring atom may lie lower. acac is acetylacetonate. HSE06-D3(BJ) and rev-vdW-DF2 are less sure here. Its own record lists a doubt.", "r²SCAN+rVV10": -1.65, "HSE06-D3(BJ)": -1.35, "rev-vdW-DF2": -1.45, "RPBE": 0.22}, {"member": "acnac", "note": "[Co with 1 acnac, 1 H] + Hacnac → [Co with 2 acnac, 2 H]. In r²SCAN+rVV10 another spin of the surface lies within 0.3 eV, which the other methods didn't calculate and may prefer. With 2 acnac, the Co atom has moved 3.0 Å from its site, and is already partly removed. acnac is 4-iminopent-2-en-2-olate. HSE06-D3(BJ) and rev-vdW-DF2 are less sure here. Its own record lists a doubt.", "r²SCAN+rVV10": -1.88, "HSE06-D3(BJ)": -1.6, "rev-vdW-DF2": -1.88, "RPBE": -0.14}, {"member": "hfac", "note": "[Co with 1 hfac, 1 H] + Hhfac → [Co with 2 hfac, 2 H]. With 2 hfac, a form with a ligand on a neighbouring atom may lie lower. hfac is hexafluoroacetylacetonate. HSE06-D3(BJ) and rev-vdW-DF2 are less sure here. Its own record lists a doubt.", "r²SCAN+rVV10": -1.96, "HSE06-D3(BJ)": -1.39, "rev-vdW-DF2": -2.09}]}, {"quantity": "the energy for the atom to leave with its ligands, in eV", "methods_and_checks": ["A model of a step in thermal atomic layer etching. Materials and reagents are varied systematically, so this pair needn't be a known or workable etch. Each value is the energy of its equation's right side less the left, so a large positive one is a very unfavourable step. What isn't in square brackets is a gas. Each gas is the one written molecule, though some would condense or form dimers, as those of Al and Ga do strongly. Plane-wave PAW DFT, with no zero-point terms. Learned potentials proposed the structures, r²SCAN+rVV10 converged them, and any other method is a single point on those. RPBE has no dispersion term, so can put a state that dispersion binds, as it does a large adsorbed molecule, far too high. This sort missed our check against whether acetylacetone etches oxide powders continuously, a little or not at all, which tests only an order. Over 9 cases, the energy of an atom's whole removal from one flat face in r²SCAN+rVV10 put 7 of 20 like pairs (35%) in the measured order, where the mark was 75% and chance gives 50%. So these energies alone don't tell which oxides an acid etches. No other acid was tested. Split afterwards, 4 of 6 pairs of one valence were right, but only 3 of the other 14. The likely reason is that these energies lack the entropy of the gas that is used up, and so favour a metal that takes more ligands. With two or more ligands on the atom, one search alone can miss a far lower form. "], "members": [{"member": "CF₃COO", "note": "[Co with 2 CF₃COO, 2 H] → [vacancy, 2 H] + Co(CF₃COO)₂. With 2 CF₃COO, a form with a ligand on a neighbouring atom may lie lower. HSE06-D3(BJ), RPBE and rev-vdW-DF2 are less sure here. Its own record lists a doubt.", "r²SCAN+rVV10": 3.88, "HSE06-D3(BJ)": 3.46, "rev-vdW-DF2": 3.44, "RPBE": 1.28}, {"member": "CH₃COO", "note": "[Co with 2 CH₃COO, 2 H] → [vacancy, 2 H] + Co(CH₃COO)₂. With 2 CH₃COO, a form with a ligand on a neighbouring atom may lie lower. In r²SCAN+rVV10 another spin of Co(CH₃COO)₂ lies within 0.3 eV, which the other methods didn't calculate and may prefer. HSE06-D3(BJ) and rev-vdW-DF2 are less sure here. Its own record lists a doubt.", "r²SCAN+rVV10": 3.41, "HSE06-D3(BJ)": 3.05, "rev-vdW-DF2": 3.01, "RPBE": 1.04}, {"member": "HCOO", "note": "[Co with 2 HCOO, 2 H] → [vacancy, 2 H] + Co(HCOO)₂. With 2 HCOO, a form with a ligand on a neighbouring atom may lie lower. HSE06-D3(BJ), RPBE and rev-vdW-DF2 are less sure here. Its own record lists a doubt.", "r²SCAN+rVV10": 3.49, "HSE06-D3(BJ)": 3.13, "rev-vdW-DF2": 3.12, "RPBE": 1.35}, {"member": "Me₂amd", "note": "[Co with 2 Me₂amd, 2 H] → [vacancy, 2 H] + Co(Me₂amd)₂. With 2 Me₂amd, a form with a ligand on a neighbouring atom may lie lower. In r²SCAN+rVV10 another spin of Co(Me₂amd)₂ lies within 0.3 eV, which the other methods didn't calculate and may prefer. The Co ion's spin changes, on which methods differ much. HSE06-D3(BJ) and rev-vdW-DF2 are less sure here. Its own record lists a doubt.", "r²SCAN+rVV10": 3.67, "HSE06-D3(BJ)": 3.6, "rev-vdW-DF2": 2.93, "RPBE": 0.29}, {"member": "acac", "note": "[Co with 2 acac, 2 H] → [vacancy, 2 H] + Co(acac)₂. With 2 acac, a form with a ligand on a neighbouring atom may lie lower. In r²SCAN+rVV10 another spin of Co(acac)₂ lies within 0.3 eV, which the other methods didn't calculate and may prefer. HSE06-D3(BJ) and rev-vdW-DF2 are less sure here. Its own record lists a doubt.", "r²SCAN+rVV10": 2.69, "HSE06-D3(BJ)": 2.57, "rev-vdW-DF2": 1.85, "RPBE": -0.99}, {"member": "acnac", "note": "[Co with 2 acnac, 2 H] → [vacancy, 2 H] + Co(acnac)₂. In r²SCAN+rVV10 another spin of the surface lies within 0.3 eV, which the other methods didn't calculate and may prefer. With 2 acnac, the Co atom has moved 3.0 Å from its site, and is already partly removed. In r²SCAN+rVV10 another spin of Co(acnac)₂ lies within 0.3 eV, which the other methods didn't calculate and may prefer. The Co ion's spin changes, on which methods differ much. HSE06-D3(BJ) and rev-vdW-DF2 are less sure here. Its own record lists a doubt.", "r²SCAN+rVV10": 2.5, "HSE06-D3(BJ)": 2.85, "rev-vdW-DF2": 1.39, "RPBE": -1.14}, {"member": "hfac", "note": "[Co with 2 hfac, 2 H] → [vacancy, 2 H] + Co(hfac)₂. With 2 hfac, a form with a ligand on a neighbouring atom may lie lower. In r²SCAN+rVV10 another spin of Co(hfac)₂ lies within 0.3 eV, which the other methods didn't calculate and may prefer. HSE06-D3(BJ) and rev-vdW-DF2 are less sure here. Its own record lists a doubt.", "r²SCAN+rVV10": 3.28, "HSE06-D3(BJ)": 2.61, "rev-vdW-DF2": 2.45, "RPBE": -0.92}], "agreement": {"margin": 0.03, "all methods but RPBE": {"on_each_member's_sign": {"agree": 7, "disagree": 0}, "on_each_pair's_order": {"agree": 16, "disagree": 5}}, "all methods": {"on_each_member's_sign": {"agree": 4, "disagree": 3}, "on_each_pair's_order": {"agree": 15, "disagree": 6}}, "HSE06-D3(BJ) against r²SCAN+rVV10": {"on_each_member's_sign": {"agree": 7, "disagree": 0}, "on_each_pair's_order": {"agree": 18, "disagree": 3}, "mean_difference": -0.236, "mean_absolute_difference_as_percent_of_the_mean_size": 10.3, "mean_absolute_difference_in_changes_between_members_as_percent_of_their_mean_size": 63.4}, "rev-vdW-DF2 against r²SCAN+rVV10": {"on_each_member's_sign": {"agree": 7, "disagree": 0}, "on_each_pair's_order": {"agree": 19, "disagree": 2}, "mean_difference": -0.676, "mean_absolute_difference_as_percent_of_the_mean_size": 20.6, "mean_absolute_difference_in_changes_between_members_as_percent_of_their_mean_size": 55.3}, "RPBE against r²SCAN+rVV10": {"on_each_member's_sign": {"agree": 4, "disagree": 3}, "on_each_pair's_order": {"agree": 18, "disagree": 3}, "mean_difference": -3.14, "mean_absolute_difference_as_percent_of_the_mean_size": 96.0, "mean_absolute_difference_in_changes_between_members_as_percent_of_their_mean_size": 155.9}}}, {"quantity": "the energy of the whole removal from this site, in eV", "methods_and_checks": ["A model of a step in thermal atomic layer etching. Materials and reagents are varied systematically, so this pair needn't be a known or workable etch. Each value is the energy of its equation's right side less the left, so a large positive one is a very unfavourable step. What isn't in square brackets is a gas. Each gas is the one written molecule, though some would condense or form dimers, as those of Al and Ga do strongly. Plane-wave PAW DFT, with no zero-point terms. Learned potentials proposed the structures, r²SCAN+rVV10 converged them, and any other method is a single point on those. RPBE has no dispersion term, so can put a state that dispersion binds, as it does a large adsorbed molecule, far too high. This sort missed our check against whether acetylacetone etches oxide powders continuously, a little or not at all, which tests only an order. Over 9 cases, the energy of an atom's whole removal from one flat face in r²SCAN+rVV10 put 7 of 20 like pairs (35%) in the measured order, where the mark was 75% and chance gives 50%. So these energies alone don't tell which oxides an acid etches. No other acid was tested. Split afterwards, 4 of 6 pairs of one valence were right, but only 3 of the other 14. The likely reason is that these energies lack the entropy of the gas that is used up, and so favour a metal that takes more ligands. With two or more ligands on the atom, one search alone can miss a far lower form. "], "members": [{"member": "CF₃COO", "note": "[surface] + 2 CF₃COOH → [vacancy, 2 H] + Co(CF₃COO)₂. HSE06-D3(BJ), RPBE and rev-vdW-DF2 are less sure here. Its own record lists a doubt.", "r²SCAN+rVV10": 0.47, "HSE06-D3(BJ)": 0.7, "rev-vdW-DF2": 0.02, "RPBE": 0.04}, {"member": "CH₃COO", "note": "[surface] + 2 CH₃COOH → [vacancy, 2 H] + Co(CH₃COO)₂. In r²SCAN+rVV10 another spin of Co(CH₃COO)₂ lies within 0.3 eV, which the other methods didn't calculate and may prefer. HSE06-D3(BJ) and rev-vdW-DF2 are less sure here. Its own record lists a doubt.", "r²SCAN+rVV10": 0.35, "HSE06-D3(BJ)": 0.6, "rev-vdW-DF2": -0.13, "RPBE": -0.06}, {"member": "HCOO", "note": "[surface] + 2 HCOOH → [vacancy, 2 H] + Co(HCOO)₂. HSE06-D3(BJ), RPBE and rev-vdW-DF2 are less sure here. Its own record lists a doubt.", "r²SCAN+rVV10": 0.46, "HSE06-D3(BJ)": 0.7, "rev-vdW-DF2": 0.01, "RPBE": 0.05}, {"member": "Me₂amd", "note": "[surface] + 2 H(Me₂amd) → [vacancy, 2 H] + Co(Me₂amd)₂. In r²SCAN+rVV10 another spin of Co(Me₂amd)₂ lies within 0.3 eV, which the other methods didn't calculate and may prefer. The Co ion's spin changes, on which methods differ much. HSE06-D3(BJ) and rev-vdW-DF2 are less sure here. Its own record lists a doubt.", "r²SCAN+rVV10": 0.71, "HSE06-D3(BJ)": 1.24, "rev-vdW-DF2": -0.47, "RPBE": 0.01}, {"member": "acac", "note": "[surface] + 2 Hacac → [vacancy, 2 H] + Co(acac)₂. In r²SCAN+rVV10 another spin of Co(acac)₂ lies within 0.3 eV, which the other methods didn't calculate and may prefer. HSE06-D3(BJ) and rev-vdW-DF2 are less sure here. Its own record lists a doubt.", "r²SCAN+rVV10": -0.48, "HSE06-D3(BJ)": -0.17, "rev-vdW-DF2": -0.89, "RPBE": -0.74}, {"member": "acnac", "note": "[surface] + 2 Hacnac → [vacancy, 2 H] + Co(acnac)₂. In r²SCAN+rVV10 another spin of Co(acnac)₂ lies within 0.3 eV, which the other methods didn't calculate and may prefer. The Co ion's spin changes, on which methods differ much. HSE06-D3(BJ) and rev-vdW-DF2 are less sure here. Its own record lists a doubt.", "r²SCAN+rVV10": -0.68, "HSE06-D3(BJ)": 0.09, "rev-vdW-DF2": -1.7, "RPBE": -1.11}, {"member": "hfac", "note": "[surface] + 2 Hhfac → [vacancy, 2 H] + Co(hfac)₂. In r²SCAN+rVV10 another spin of Co(hfac)₂ lies within 0.3 eV, which the other methods didn't calculate and may prefer. HSE06-D3(BJ) and rev-vdW-DF2 are less sure here. Its own record lists a doubt.", "r²SCAN+rVV10": -0.76, "HSE06-D3(BJ)": -0.41, "rev-vdW-DF2": -1.15, "RPBE": -0.97}], "agreement": {"margin": 0.03, "all methods but RPBE": {"on_each_member's_sign": {"agree": 2, "disagree": 3, "too_close_to_tell": 2}, "on_each_pair's_order": {"agree": 15, "disagree": 5, "too_close_to_tell": 1}}, "all methods": {"on_each_member's_sign": {"agree": 2, "disagree": 3, "too_close_to_tell": 2}, "on_each_pair's_order": {"agree": 15, "disagree": 5, "too_close_to_tell": 1}}, "HSE06-D3(BJ) against r²SCAN+rVV10": {"on_each_member's_sign": {"agree": 6, "disagree": 1}, "on_each_pair's_order": {"agree": 19, "disagree": 1, "too_close_to_tell": 1}, "mean_difference": 0.383, "mean_absolute_difference_as_percent_of_the_mean_size": 68.5, "mean_absolute_difference_in_changes_between_members_as_percent_of_their_mean_size": 30.1}, "rev-vdW-DF2 against r²SCAN+rVV10": {"on_each_member's_sign": {"agree": 3, "disagree": 2, "too_close_to_tell": 2}, "on_each_pair's_order": {"agree": 16, "disagree": 4, "too_close_to_tell": 1}, "mean_difference": -0.626, "mean_absolute_difference_as_percent_of_the_mean_size": 112.0, "mean_absolute_difference_in_changes_between_members_as_percent_of_their_mean_size": 47.3}, "RPBE against r²SCAN+rVV10": {"on_each_member's_sign": {"agree": 5, "disagree": 1, "too_close_to_tell": 1}, "on_each_pair's_order": {"agree": 17, "disagree": 2, "too_close_to_tell": 2}, "mean_difference": -0.407, "mean_absolute_difference_as_percent_of_the_mean_size": 72.9, "mean_absolute_difference_in_changes_between_members_as_percent_of_their_mean_size": 23.9}}}, {"quantity": "the energy of the whole removal from the bulk crystal, in eV", "methods_and_checks": ["A model of a step in thermal atomic layer etching. Materials and reagents are varied systematically, so this pair needn't be a known or workable etch. Each value is the energy of its equation's right side less the left, so a large positive one is a very unfavourable step. What isn't in square brackets is a gas. Each gas is the one written molecule, though some would condense or form dimers, as those of Al and Ga do strongly. Plane-wave PAW DFT, with no zero-point terms. Learned potentials proposed the structures, r²SCAN+rVV10 converged them, and any other method is a single point on those. RPBE has no dispersion term, so can put a state that dispersion binds, as it does a large adsorbed molecule, far too high. This sort missed our check against whether acetylacetone etches oxide powders continuously, a little or not at all, which tests only an order. Over 9 cases, the energy of an atom's whole removal from one flat face in r²SCAN+rVV10 put 7 of 20 like pairs (35%) in the measured order, where the mark was 75% and chance gives 50%. So these energies alone don't tell which oxides an acid etches. No other acid was tested. Split afterwards, 4 of 6 pairs of one valence were right, but only 3 of the other 14. The likely reason is that these energies lack the entropy of the gas that is used up, and so favour a metal that takes more ligands. With two or more ligands on the atom, one search alone can miss a far lower form. "], "members": [{"member": "CF₃COO", "note": "[Co's share of the crystal] + 2 CF₃COOH → Co(CF₃COO)₂ + H₂O. Its own record lists a doubt.", "r²SCAN+rVV10": 1.14, "HSE06-D3(BJ)": 1.0, "rev-vdW-DF2": 1.02, "RPBE": 0.23}, {"member": "CH₃COO", "note": "[Co's share of the crystal] + 2 CH₃COOH → Co(CH₃COO)₂ + H₂O. In r²SCAN+rVV10 another spin of Co(CH₃COO)₂ lies within 0.3 eV, which the other methods didn't calculate and may prefer. Its own record lists a doubt.", "r²SCAN+rVV10": 1.01, "HSE06-D3(BJ)": 0.89, "rev-vdW-DF2": 0.87, "RPBE": 0.13}, {"member": "HCOO", "note": "[Co's share of the crystal] + 2 HCOOH → Co(HCOO)₂ + H₂O. RPBE is less sure here. Its own record lists a doubt.", "r²SCAN+rVV10": 1.12, "HSE06-D3(BJ)": 0.99, "rev-vdW-DF2": 1.0, "RPBE": 0.24}, {"member": "Me₂amd", "note": "[Co's share of the crystal] + 2 H(Me₂amd) → Co(Me₂amd)₂ + H₂O. In r²SCAN+rVV10 another spin of Co(Me₂amd)₂ lies within 0.3 eV, which the other methods didn't calculate and may prefer. The Co ion's spin changes, on which methods differ much. Its own record lists a doubt.", "r²SCAN+rVV10": 1.37, "HSE06-D3(BJ)": 1.53, "rev-vdW-DF2": 0.53, "RPBE": 0.21}, {"member": "acac", "note": "[Co's share of the crystal] + 2 Hacac → Co(acac)₂ + H₂O. In r²SCAN+rVV10 another spin of Co(acac)₂ lies within 0.3 eV, which the other methods didn't calculate and may prefer. Its own record lists a doubt.", "r²SCAN+rVV10": 0.18, "HSE06-D3(BJ)": 0.12, "rev-vdW-DF2": 0.1, "RPBE": -0.55}, {"member": "acnac", "note": "[Co's share of the crystal] + 2 Hacnac → Co(acnac)₂ + H₂O. In r²SCAN+rVV10 another spin of Co(acnac)₂ lies within 0.3 eV, which the other methods didn't calculate and may prefer. The Co ion's spin changes, on which methods differ much. Its own record lists a doubt.", "r²SCAN+rVV10": -0.02, "HSE06-D3(BJ)": 0.38, "rev-vdW-DF2": -0.7, "RPBE": -0.91}, {"member": "hfac", "note": "[Co's share of the crystal] + 2 Hhfac → Co(hfac)₂ + H₂O. In r²SCAN+rVV10 another spin of Co(hfac)₂ lies within 0.3 eV, which the other methods didn't calculate and may prefer. Its own record lists a doubt.", "r²SCAN+rVV10": -0.1, "HSE06-D3(BJ)": -0.12, "rev-vdW-DF2": -0.16, "RPBE": -0.78}], "agreement": {"margin": 0.03, "all methods but RPBE": {"on_each_member's_sign": {"agree": 6, "disagree": 1}, "on_each_pair's_order": {"agree": 15, "disagree": 5, "too_close_to_tell": 1}}, "all methods": {"on_each_member's_sign": {"agree": 5, "disagree": 2}, "on_each_pair's_order": {"agree": 15, "disagree": 5, "too_close_to_tell": 1}}, "HSE06-D3(BJ) against r²SCAN+rVV10": {"on_each_member's_sign": {"agree": 6, "disagree": 0, "too_close_to_tell": 1}, "on_each_pair's_order": {"agree": 19, "disagree": 1, "too_close_to_tell": 1}, "mean_difference": 0.0129, "mean_absolute_difference_as_percent_of_the_mean_size": 20.9, "mean_absolute_difference_in_changes_between_members_as_percent_of_their_mean_size": 30.0}, "rev-vdW-DF2 against r²SCAN+rVV10": {"on_each_member's_sign": {"agree": 6, "disagree": 0, "too_close_to_tell": 1}, "on_each_pair's_order": {"agree": 16, "disagree": 4, "too_close_to_tell": 1}, "mean_difference": -0.291, "mean_absolute_difference_as_percent_of_the_mean_size": 41.3, "mean_absolute_difference_in_changes_between_members_as_percent_of_their_mean_size": 46.4}, "RPBE against r²SCAN+rVV10": {"on_each_member's_sign": {"agree": 5, "disagree": 1, "too_close_to_tell": 1}, "on_each_pair's_order": {"agree": 17, "disagree": 1, "too_close_to_tell": 3}, "mean_difference": -0.876, "mean_absolute_difference_as_percent_of_the_mean_size": 124.1, "mean_absolute_difference_in_changes_between_members_as_percent_of_their_mean_size": 23.6}}}]}